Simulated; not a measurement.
{"formula": "CsAu2PSe4", "space_group": "I222", "property": "spin–orbit splittings at the band edges", "method": {"name": "r²SCAN with spin–orbit coupling", "program": "dft", "known_error": "In our tests on 11 semiconductors with no atom heavier than tellurium, r²SCAN's split-off energies were typically 5% under the measured ones (in Carrier and Wei, arXiv:cond-mat/0403409), while its gaps are usually too narrow, and its spin splittings have had only one test against measurement (Sakano et al., arXiv:1205.3005)."}, "notes": ["The bands, and so the gap, were made self-consistent with spin–orbit coupling, with no atom moved.", "Coordinates of k are in the reciprocal axes of the conventional cell.", "The remaining notes are on the crystal's structure and ground state.", "The gap in r²SCAN+rVV10 is typically 20 to 30% too narrow, by our tests."], "structure": {"cell": {"a": 6.383, "b": 8.347, "c": 8.972}, "sites": [["Cs", "2a", 0, 0, 0], ["Au", "4j", 0, 0.5, 0.1663], ["P", "2c", 0, 0, 0.5], ["Se", "8k", 0.1875, 0.165, 0.3557]], "relaxed_in": "r²SCAN+rVV10", "starting_structure": "a calculated one from the Alexandria database"}, "values": {"r²SCAN_gap_without_the_coupling_eV": 1.48, "r²SCAN_gap_with_the_coupling_eV": 1.41, "valence_top_at": "near k = (0.07, 0, 1)", "conduction_bottom_at": "near k = (0.17, 0, 1)", "valence_spin_splitting_meV": 39, "valence_spin_splitting_coefficient_α_eV_Å": 0.3, "conduction_spin_splitting_meV": 21}, "ground_state": {"method": "r²SCAN+rVV10", "program": "dft", "energy_above_hull_meV_per_atom": 48, "magnetic_order": "none"}, "notes_on_the_results": {"notes": ["Without the coupling, neither edge is a threefold level that lies clear of the other bands, so no split-off energy is given.", "Spins at the valence edge: the band's two branches lie 39 meV apart. The edge lies 0.066 Å⁻¹ from the zone-boundary point k = (0, 0, 1), where time reversal makes them meet, and 13 meV higher than the band there. Near that point they part by 2αk, with a linear coefficient α of 0.30 eV Å along [1 0 0] and 0.21 across it. The spins point towards the point or away from it, in a radial pattern, one way where k lies along [0 1 0] and the other way where it lies across that. Their component along any one axis makes up at most 56% of their squared length, with each direction of k weighted by its splitting squared. Rashba's pattern makes up 0% of the spins' squared length, with the same weights.", "Spins at the conduction edge: the band's two branches lie 21 meV apart. The edge lies 0.164 Å⁻¹ from the zone-boundary point k = (0, 0, 1), where time reversal makes them meet, and 50 meV lower than the band there. That is more than the splitting, so the edge has been moved by something else, and no linear coefficient describes it. Close to that point the band's branches part by 2αk, with α of 0.12 eV Å along [1 0 0], under 0.05 along [0 0 1], and next to nothing at right angles to both, which doesn't count as the edge's."]}, "run_times": {"this_property": ["r²SCAN single point, 2 runs (8 atoms): 10 s (45 k-points) and 23 s (192 k-points) on 4 vCPUs (Intel Xeon).", "r²SCAN single point with band energies, 3 runs (8 atoms, 45 k-points): from 13 s (bands at 11 k-points) to 34 s (bands at 51 k-points) on 4 vCPUs (Intel Xeon), summing to 63 s.", "r²SCAN+SOC single point with band energies (8 atoms, 45 k-points, with a search for the band edges over many further k-points): 44 s on 16 vCPUs (Intel Xeon).", "Together these used 18 vCPU-minutes."]}}